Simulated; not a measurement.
{"formula": "Bi2CdIrO8", "space_group": "Cmmm", "property": "band gap", "method": {"name": "HSE06, without phonons or spin–orbit coupling", "program": "dft", "known_error": "In our tests HSE06 left no gap in two magnets that are measured to have one of about 1 eV or more."}, "notes": ["The calculation keeps the crystal's symmetry, so it could miss a gap that needs orbitals or charges to order, or atoms to pair.", "Spin–orbit coupling, which is left out, can open a gap in a partly filled 4d or 5d shell.", "An atomic sphere holds only a third to three quarters of a 4d or 5d ion's spin.", "The remaining notes are on the crystal's structure and ground state.", "Without a U, r²SCAN can turn an insulating oxide or halide with moments into a metal.", "The magnetic orders were compared without spin–orbit coupling, which is strong on Ir, and can change which is lowest.", "r²SCAN can give a metal moments that are too large, or that the real one lacks, and can choose the wrong order."], "structure": {"cell": {"a": 6.809, "b": 6.857, "c": 6.872}, "sites": [["Bi", "4k", 0, 0, 0.2508], ["Cd", "2b", 0.5, 0, 0], ["Ir", "2c", 0.5, 0, 0.5], ["O", "4i", 0, 0.187, 0], ["O", "4j", 0, 0.2183, 0.5], ["O", "8o", 0.3141, 0, 0.2819]], "relaxed_in": "r²SCAN", "starting_structure": "a calculated one from the Alexandria database"}, "values": {"band_gap_eV": 0.0, "sizes_of_the_largest_moments_within_atomic_spheres_μB": {"Ir": 0.85, "O": 0.16}}, "ground_state": {"method": "r²SCAN", "program": "dft", "energy_above_hull_meV_per_atom": 78, "band_gap_eV": 0.0, "band_gap_with_spin_orbit_eV": 0.0, "magnetic_order": "antiferromagnetic"}, "notes_on_the_results": {"notes": ["The valence and conduction bands overlap, by at least 0.11 eV.", "The remaining notes are on the crystal's structure and ground state.", "The crystal's relaxation began in space group P2/m with 12 atoms in the primitive cell, and ended within 0.03 Å of the higher symmetry of space group Cmmm."]}, "run_times": {"this_property": ["HSE06 single point with band energies (24 atoms, 54 k-points, bands at 12 k-points, spin-polarised): 66 s on 16 vCPUs (AMD EPYC).", "HSE06 single point with band energies (24 atoms, 54 k-points, bands at 12 k-points, spin-polarised): 49 s on 32 vCPUs (AMD EPYC).", "PBEsol+U single point, 4 runs (24 atoms, 3×3×3 k-mesh, spin-polarised): 7 to 12 s each on 4 vCPUs (AMD EPYC), summing to 34 s.", "PBEsol+U search for the lowest filling of the orbitals (24 atoms, 3×3×3 k-mesh, spin-polarised, light settings): 54 s on 4 vCPUs (AMD EPYC).", "PBEsol+U single point (24 atoms, 3×3×3 k-mesh, spin-polarised): 15 s on 4 vCPUs (AMD EPYC).", "Together these used 51 vCPU-minutes."]}}